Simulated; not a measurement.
{"formula": "Cs2Hg2PdCl8", "space_group": "C2/m", "property": "Bader charges", "method": {"name": "r²SCAN+rVV10, with Bader's analysis of the density", "program": "our DFT code", "known_error": "In our tests on over 100 crystals, our DFT code's and VASP's mean charges of an element differed by 0.01 e in the median, and by about 0.3 e at most, in perchlorates, where our DFT code's match a calculation with all the electrons."}, "notes": ["Sites are numbered by element in the order of the structure's list, and are given only where an element's atoms differ by 0.05 e or more.", "A Bader charge is not an oxidation state: in a salt it's usually smaller, and in an alloy it also counts how the atoms share the space.", "Our own script averages the atoms' charges, and gives any maximum of the density on a bond between two like atoms of a non-metal or metalloid to those atoms.", "The values leave out spin–orbit coupling.", "The remaining notes are on the crystal's structure and ground state.", "In our tests on compounds of Rh, Ir, Pd, Pt or Au with oxygen or a halogen, the gap in r²SCAN+rVV10 was typically 30 to 50% narrower than HSE06's, which may itself be too wide."], "values": {"mean_charges_e": {"Cs": 0.87, "Hg": 0.9, "Pd": 0.65, "Cl": -0.52}, "charges_of_unlike_sites_e": {"Cl1": -0.49, "Cl2": -0.5, "Cl3": -0.55}, "mean_basin_volumes_Å3": {"Cs": 35.5, "Hg": 22.8, "Pd": 19.4, "Cl": 29.8}}, "structure": {"cell": {"a": 11.91, "b": 6.831, "c": 9.917, "beta": 111.79}, "sites": [["Cs", "4i", 0.39, 0, 0.1705], ["Hg", "4i", 0.1303, 0, 0.4008], ["Pd", "2a", 0, 0, 0], ["Cl", "4i", 0.0823, 0, 0.692], ["Cl", "4i", 0.3418, 0, 0.5085], ["Cl", "8j", 0.1275, 0.2375, 0.1434]], "relaxed_in": "r²SCAN+rVV10", "starting_structure": "a calculated one, made by putting other elements into a structure from the Materials Project or the Crystallography Open Database and relaxing it with the learned potential PET-OMat"}, "ground_state": {"method": "r²SCAN+rVV10", "program": "our DFT code", "energy_above_hull_meV_per_atom": 0, "magnetic_order": "none"}, "run_times": {"this_property": ["Our DFT code, r²SCAN+rVV10 single point with Bader charges (13 atoms, 98 k-points): 7 s on 16 vCPUs (AMD EPYC)."]}}